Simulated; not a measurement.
{"formula": "La2MgPt4Sn3", "space_group": "P-4m2", "property": "electric field gradients and quadrupole couplings", "method": {"name": "r²SCAN", "program": "dft", "known_error": "These runs use's own PAW data, which differ from the ground state's."}, "notes": ["The gradients are for atoms at rest. Vzz is the tensor's principal value of largest size. A coupling is the size of eQVzz/h, for the isotope's tabulated quadrupole moment Q (Stone, IAEA, INDC(NDS)-0833, 2021). A site's number counts its element's sites in the structure's order.", "Spin–orbit coupling is left out, which can move the gradients at and beside Pt and Sn. In our tests it moved some heavy elements' by next to nothing, and Bi's in Bi₂Se₃ by over half."], "caution": "Some of these results are doubtful; see the notes after them.", "structure": {"cell": {"a": 4.576, "c": 10.713}, "sites": [["La", "2g", 0, 0.5, 0.2571], ["Mg", "1a", 0, 0, 0], ["Pt", "1c", 0.5, 0.5, 0.5], ["Pt", "1d", 0, 0, 0.5], ["Pt", "2g", 0, 0.5, 0.8708], ["Sn", "1b", 0.5, 0.5, 0], ["Sn", "2g", 0, 0.5, 0.6282]], "relaxed_in": "r²SCAN", "starting_structure": "a calculated one from the Alexandria database"}, "values": {"sites": {"La": {"Vzz_1e21_V_per_m2": 3.11, "asymmetry": 0.9, "isotope": "139La", "quadrupole_coupling_size_MHz": 15.5, "highest_NQR_line_MHz": 3.04}, "Mg": {"Vzz_1e21_V_per_m2": 1.02, "asymmetry": 0.0, "isotope": "25Mg", "quadrupole_coupling_size_MHz": 4.91, "highest_NQR_line_MHz": 1.47}, "Pt1": {"Vzz_1e21_V_per_m2": -2.06, "asymmetry": 0.0, "Vzz_axis": "along c"}, "Pt2": {"Vzz_1e21_V_per_m2": -3.26, "asymmetry": 0.0, "Vzz_axis": "along c"}, "Pt3": {"Vzz_1e21_V_per_m2": 24.0, "asymmetry": 0.68, "Vzz_axis": "at right angles to c"}, "Sn1": {"Vzz_1e21_V_per_m2": 2.48, "asymmetry": 0.0}, "Sn2": {"Vzz_1e21_V_per_m2": -1.99, "asymmetry": 0.71}}}, "ground_state": {"method": "r²SCAN", "program": "dft", "energy_above_hull_meV_per_atom": 44, "magnetic_order": "none"}, "notes_on_the_results": {"notes": ["At Pt2, a coarser mesh of k-points changes the gradient by 6%.", "By Löwdin's projections in the DFT code, Pt1's d orbitals hold 9.10 electrons, and dxy + dx²−y² − (dxz + dyz)/2 − dz² is +0.01, with z along the axis of Vzz; Pt2's d orbitals hold 9.10 electrons, and dxy + dx²−y² − (dxz + dyz)/2 − dz² is +0.04, with z along the axis of Vzz; Pt3's d orbitals hold 9.19 electrons, and dxy + dx²−y² − (dxz + dyz)/2 − dz² is −0.09, with z along the axis of Vzz. These counts move charge from anions to cations, so they compare only between sites with like neighbours, and to about 0.03 electron. A positive imbalance makes Vzz more positive, but uneven p orbitals, which aren't counted, often outweigh it.", "The gradient at Pt1, Pt2 and Pt3 is what is left of large parts that cancel.", "At La, Mg, Sn1 and Sn2, a coarser mesh of k-points may change the gradient by up to a quarter, or by 0.04 × 10²¹ V/m² where it is small.", "We haven't compared a gradient at Pt1, Pt2 and Pt3 with measurement, so the known error doesn't cover it.", "Where the asymmetry is near 1, Vzz's sign and axis say little."]}, "run_times": {"this_property": ["r²SCAN single point with electric field gradients (10 atoms, 1,690 k-points): 1.8 min on 4 vCPUs (Intel Xeon).", "r²SCAN single point with electric field gradients on a coarser k-mesh as a check (10 atoms, 784 k-points): 57 s on 4 vCPUs (Intel Xeon).", "r²SCAN single point (10 atoms, 384 k-points): 44 s on 4 vCPUs (Intel Xeon).", "Together these used 14 vCPU-minutes."]}}